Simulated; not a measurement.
{"material": "amorphous SiO₂/largely crystalline HfO₂ with an oxide layer of 75% B and 25% Sn", "family": "dipole layers between amorphous silica and largely crystalline hafnia", "design": {"dopant": "Sn", "codopant": "B", "share": 75}, "added_cations_1e14_per_cm2": {"B": 5.44, "Sn": 1.81}, "method": "Learned potentials made this structure. NEP89 quenched the two films, and PET-MAD relaxed them, and then, with every mass set to 25 u, melted the middle of the stack at 5000 K, held it at 3200 K for 4.5 ps, cooled it to 1400 K in 9 ps and then to 100 K, and relaxed it. r²SCAN at 500 eV (PAW, Γ point, dipole correction) then relaxed it for up to 12 steps, towards 0.12 eV/Å. Atoms tagged 0 stayed where the potentials put them, and those tagged 2 moved as one body. The undoped stacks' and crystalline oxides' values were calculated beforehand in the DFT code, with the same PAW files. A threshold shift is the vacuum step of a blank, which is the same stack with a layer of HfO₂, less this stack's.", "check_against_measurements": "This method missed its check: for six elements, differences between mean shifts were 0.32 V off, where 0.25 was allowed and predicting no change gives 0.44. That supports a large change's direction, and not its size. The other quantities are unchecked. No measured shift was compared for B. No measured shift was compared for Sn.", "limits": "There is no silicon channel, gate metal or fixed charge, and the layer was put at the interface by hand. The potentials have no explicit long-range electrostatics. PET-MAD's energies favour large dipoles more than r²SCAN's do, so it probably exaggerates differences between layers. The slab's free faces can set its gap. The melt's height is fixed by an assumed volume for each oxide, which the added thickness mostly repeats.", "note": "This is one small glass. Its step scatters from glass to glass by 0.6 to 1.2 V, depending on the layer, so only the mean of many is a prediction. A state's shares are as the DFT code divides it among the atoms, and another division would give other shares.", "zero_of_the_shifts": "The blank only adds HfO₂ to HfO₂, which should shift nothing, yet its vacuum step lies 0.26 ± 0.05 V from that of the stack with no layer, for an unknown cause. So the zero of these shifts is unsure by about that much, and those from the blank were mostly more negative than the measured ones. This layer's mean shift is negative from the blank and positive from the stack with no layer, so the calculation doesn't show which way it moves a threshold.", "threshold_shift_of_all_cells_V": {"mean": -0.013, "standard_error": 0.08, "cells": 111, "mean_from_the_stack_with_no_layer": 0.24}, "r2SCAN": {"vacuum_step_hafnia_less_silica_eV": -0.943, "slab_gap_eV": 2.866, "highest_filled_state_shares": {"O": 0.94, "Si": 0.0, "Hf": 0.06, "B": 0.0, "Sn": 0.0}, "lowest_empty_state_shares": {"O": 0.52, "Si": 0.04, "Hf": 0.05, "B": 0.0, "Sn": 0.38}, "threshold_shift_V": -0.848, "largest_force_left_eV_per_angstrom": 0.103, "dopants": {"B": {"effective_coordination_number": 2.96, "oxygen_bond_angstrom": 1.367, "share_of_its_oxygens_on_Si": 0.2, "share_of_its_oxygens_on_Hf": 0.53}, "Sn": {"effective_coordination_number": 4.55, "oxygen_bond_angstrom": 1.984, "share_of_its_oxygens_on_Si": 0.8, "share_of_its_oxygens_on_Hf": 0.1}}, "Si_O_Si_bridges": 41, "oxygens_on_one_Si": 14, "O_O_bonds": 0}, "structure_from_the_learned_potentials": {"cell_angstrom": [10.5, 10.5, 29.0], "elements": "O O Si O Si O Si O O O O Si O Si O O Si O O O O O O Si O O O O Si O O O Si Si Si O O Si O O Si O Si O O Si Si O O Si O Si Si O Si Si O O O O O O O O O O O Si O O Si Si Hf O O Hf O Hf Hf O O O O O O Hf O Hf O O O O O Hf Hf O Hf Hf O O Hf Hf O O Hf Hf Hf O O Hf O Hf O O O O O O Hf Hf O O O Hf O Hf O O O O O O O O O O O O Hf O O O Hf Hf B O O B O O O Sn B O O O O O O O B O Sn B B", "tags": "111000110001001010101111110011110111101001001100010100001011100110110101222222112212222211212222122111211211212111222212121211211121111121121121111111111111111111111", "positions_angstrom": [[7.598, 3.147, 10.581], [3.43, 5.601, 10.002], [8.138, 7.13, 11.58], [10.055, 2.446, 9.127], [4.059, 4.326, 6.177], [10.076, 6.903, 7.969], [2.383, 6.444, 10.917], [8.691, 1.888, 12.721], [9.13, 8.247, 6.09], [6.52, 6.773, 7.932], [8.006, 0.011, 6.022], [4.249, 8.732, 10.815], [5.602, 4.932, 6.111], [1.937, 6.441, 5.869], [1.306, 7.193, 9.916], [5.473, 0.71, 6.76], [5.919, 5.529, 12.169], [7.048, 4.171, 8.164], [3.162, 2.441, 12.728], [9.766, 10.467, 7.875], [9.291, 0.525, 10.499], [5.461, 8.118, 9.945], [4.268, 1.285, 10.355], [3.097, 0.592, 9.517], [4.934, 3.469, 9.523], [7.929, 10.168, 13.525], [3.003, 5.303, 5.331], [2.064, 6.485, 7.495], [9.937, 1.144, 11.878], [6.096, 1.641, 13.126], [2.096, 3.485, 9.628], [4.476, 5.175, 12.727], [3.913, 1.186, 6.604], [8.718, 8.829, 14.049], [6.493, 3.946, 9.689], [4.698, 9.665, 12.081], [1.809, 5.469, 12.083], [9.46, 9.825, 6.385], [6.227, 5.274, 10.607], [7.665, 1.368, 8.217], [1.809, 9.397, 6.127], [7.981, 7.812, 10.091], [6.841, 5.403, 7.109], [6.835, 9.361, 8.136], [6.664, 6.957, 12.352], [0.931, 2.458, 9.984], [6.793, 7.977, 8.991], [0.389, 10.054, 5.602], [3.007, 0.001, 5.894], [3.116, 10.122, 16.529], [3.948, 2.685, 5.885], [3.52, 4.218, 9.217], [1.074, 7.456, 8.33], [0.328, 6.162, 5.564], [9.141, 1.09, 8.892], [9.542, 6.713, 6.442], [2.118, 10.347, 15.198], [3.537, 4.511, 7.658], [1.598, 0.984, 10.059], [4.492, 0.51, 16.363], [8.934, 5.743, 11.321], [3.166, 1.264, 8.049], [1.465, 8.93, 7.69], [0.175, 2.627, 11.477], [3.32, 7.616, 11.529], [2.218, 7.992, 5.365], [0.449, 0.33, 12.843], [7.509, 1.196, 13.723], [8.254, 5.712, 6.329], [3.304, 9.51, 9.714], [6.946, 0.243, 7.266], [0.643, 10.493, 14.5], [9.779, 8.878, 23.231], [2.776, 2.381, 21.662], [8.024, 4.785, 23.658], [8.028, 0.97, 22.143], [9.774, 2.383, 21.66], [4.526, 0.97, 22.146], [2.843, 4.25, 13.347], [7.739, 0.878, 20.032], [2.776, 7.628, 21.646], [1.027, 10.022, 23.663], [5.985, 5.091, 17.428], [8.03, 10.027, 23.664], [9.778, 5.101, 21.843], [6.278, 8.879, 23.235], [6.276, 10.355, 21.854], [1.029, 6.216, 22.126], [6.493, 7.636, 18.443], [9.037, 10.394, 17.35], [4.524, 10.026, 23.669], [9.852, 4.178, 13.713], [9.782, 7.629, 21.643], [2.778, 3.634, 23.244], [6.277, 3.637, 23.239], [8.025, 2.341, 23.615], [2.679, 1.849, 19.216], [9.776, 3.635, 23.242], [9.779, 10.355, 21.847], [9.656, 2.106, 18.466], [2.506, 8.447, 19.581], [6.246, 9.352, 19.728], [4.529, 2.339, 23.619], [4.18, 3.43, 19.349], [6.402, 5.751, 19.242], [1.028, 0.97, 22.142], [9.836, 3.636, 19.699], [1.356, 6.528, 19.991], [1.027, 7.58, 23.602], [9.833, 7.186, 19.364], [1.028, 4.779, 23.659], [9.192, 1.865, 16.485], [4.598, 1.004, 20.004], [4.392, 8.887, 19.956], [6.277, 5.102, 21.838], [8.03, 7.586, 23.597], [6.273, 2.381, 21.659], [2.779, 5.099, 21.845], [2.802, 5.083, 19.23], [8.028, 6.219, 22.124], [2.443, 2.37, 17.271], [4.529, 4.783, 23.66], [8.091, 6.376, 20.128], [2.777, 8.877, 23.234], [0.996, 0.965, 20.045], [7.918, 8.627, 17.212], [1.023, 2.336, 23.616], [2.579, 4.716, 17.35], [0.52, 8.97, 19.419], [7.455, 3.879, 19.537], [6.279, 7.632, 21.645], [2.568, 3.762, 15.223], [2.614, 10.269, 18.095], [9.423, 7.494, 17.484], [8.376, 8.956, 19.483], [10.498, 1.244, 15.235], [4.531, 7.586, 23.597], [6.947, 4.504, 13.104], [6.039, 2.453, 19.473], [2.777, 10.354, 21.85], [9.793, 3.716, 16.065], [4.55, 5.972, 20.028], [4.528, 6.218, 22.125], [9.651, 0.083, 19.301], [2.507, 3.579, 16.602], [9.952, 5.24, 18.78], [5.744, 5.003, 15.066], [5.575, 0.639, 17.209], [10.214, 9.168, 14.634], [7.659, 1.769, 15.199], [8.107, 5.005, 15.145], [8.756, 3.95, 12.065], [6.949, 4.827, 14.516], [8.952, 8.002, 12.671], [1.434, 3.588, 19.678], [4.425, 6.469, 16.241], [6.185, 10.015, 17.77], [3.538, 8.574, 16.304], [7.82, 8.266, 15.25], [6.078, 1.844, 17.586], [9.308, 4.309, 14.966], [3.046, 7.148, 18.129], [4.472, 1.091, 12.263], [3.685, 7.384, 16.922], [5.392, 5.524, 16.312]]}, "structure_after_r2SCAN": {"cell_angstrom": [10.5, 10.5, 29.0], "elements": "O O Si O Si O Si O O O O Si O Si O O Si O O O O O O Si O O O O Si O O O Si Si Si O O Si O O Si O Si O O Si Si O O Si O Si Si O Si Si O O O O O O O O O O O Si O O Si Si Hf O O Hf O Hf Hf O O O O O O Hf O Hf O O O O O Hf Hf O Hf Hf O O Hf Hf O O Hf Hf Hf O O Hf O Hf O O O O O O Hf Hf O O O Hf O Hf O O O O O O O O O O O O Hf O O O Hf Hf B O O B O O O Sn B O O O O O O O B O Sn B B", "tags": "111000110001001010101111110011110111101001001100010100001011100110110101222222112212222211212222122111211211212111222212121211211121111121121121111111111111111111111", "positions_angstrom": [[7.581, 3.151, 10.552], [3.401, 5.642, 9.958], [8.192, 7.138, 11.503], [10.055, 2.446, 9.127], [4.059, 4.326, 6.177], [10.076, 6.903, 7.969], [2.361, 6.472, 10.889], [8.701, 1.964, 12.67], [9.13, 8.247, 6.09], [6.52, 6.773, 7.932], [8.006, 0.011, 6.022], [4.239, 8.735, 10.805], [5.602, 4.932, 6.111], [1.937, 6.441, 5.869], [1.281, 7.226, 9.91], [5.473, 0.71, 6.76], [5.932, 5.576, 12.073], [7.048, 4.171, 8.164], [3.139, 2.475, 12.627], [9.766, 10.467, 7.875], [9.264, 0.533, 10.477], [5.469, 8.124, 9.957], [4.291, 1.26, 10.327], [3.101, 0.586, 9.509], [4.914, 3.484, 9.551], [7.997, 10.207, 13.246], [3.003, 5.303, 5.331], [2.064, 6.485, 7.495], [9.914, 1.183, 11.831], [6.105, 1.648, 12.932], [2.09, 3.505, 9.609], [4.466, 5.252, 12.573], [3.913, 1.186, 6.604], [8.717, 8.881, 13.895], [6.479, 3.951, 9.673], [4.653, 9.662, 12.087], [1.751, 5.489, 12.019], [9.46, 9.825, 6.385], [6.25, 5.328, 10.514], [7.665, 1.368, 8.217], [1.809, 9.397, 6.127], [8.017, 7.854, 10.04], [6.841, 5.403, 7.109], [6.835, 9.361, 8.136], [6.725, 6.972, 12.284], [0.941, 2.468, 9.969], [6.793, 7.977, 8.991], [0.389, 10.054, 5.602], [3.007, 0.001, 5.894], [3.108, 10.241, 16.303], [3.948, 2.685, 5.885], [3.512, 4.239, 9.219], [1.074, 7.456, 8.33], [0.328, 6.162, 5.564], [9.141, 1.09, 8.892], [9.542, 6.713, 6.442], [2.105, 10.42, 14.99], [3.537, 4.511, 7.658], [1.609, 0.996, 10.051], [4.412, 0.721, 16.099], [8.957, 5.751, 11.18], [3.166, 1.264, 8.049], [1.465, 8.93, 7.69], [0.174, 2.66, 11.446], [3.299, 7.629, 11.511], [2.218, 7.992, 5.365], [0.45, 0.349, 12.729], [7.493, 1.196, 13.561], [8.254, 5.712, 6.329], [3.303, 9.501, 9.688], [6.946, 0.243, 7.266], [0.608, 10.559, 14.376], [9.636, 9.086, 22.961], [2.633, 2.589, 21.392], [7.882, 4.993, 23.387], [7.885, 1.179, 21.872], [9.631, 2.591, 21.389], [4.384, 1.179, 21.875], [2.855, 4.302, 13.224], [7.556, 1.062, 19.763], [2.633, 7.837, 21.375], [0.884, 10.231, 23.393], [5.807, 5.195, 17.271], [7.888, 10.235, 23.393], [9.635, 5.309, 21.573], [6.135, 9.088, 22.965], [6.133, 10.564, 21.583], [0.886, 6.424, 21.855], [6.325, 7.829, 18.189], [8.96, 10.52, 17.137], [4.381, 10.234, 23.398], [9.787, 4.326, 13.627], [9.64, 7.837, 21.373], [2.635, 3.842, 22.973], [6.134, 3.845, 22.968], [7.882, 2.549, 23.344], [2.558, 2.049, 19.018], [9.633, 3.843, 22.971], [9.636, 10.563, 21.577], [9.528, 2.244, 18.275], [2.399, 8.64, 19.282], [6.105, 9.61, 19.492], [4.386, 2.547, 23.349], [4.032, 3.62, 19.116], [6.255, 5.989, 19.018], [0.884, 1.178, 21.871], [9.663, 3.838, 19.446], [1.23, 6.726, 19.72], [0.884, 7.788, 23.331], [9.706, 7.364, 19.095], [0.885, 4.987, 23.389], [9.132, 1.947, 16.3], [4.512, 1.189, 19.734], [4.266, 9.086, 19.712], [6.134, 5.31, 21.567], [7.887, 7.795, 23.326], [6.13, 2.59, 21.388], [2.636, 5.307, 21.575], [2.646, 5.268, 19.0], [7.885, 6.428, 21.853], [2.295, 2.509, 17.086], [4.386, 4.991, 23.389], [7.967, 6.571, 19.861], [2.634, 9.086, 22.963], [0.886, 1.125, 19.788], [7.767, 8.806, 16.989], [0.88, 2.544, 23.346], [2.4, 4.872, 17.13], [0.39, 9.149, 19.135], [7.362, 4.071, 19.314], [6.136, 7.84, 21.374], [2.467, 3.853, 15.05], [2.555, 10.36, 17.843], [9.254, 7.654, 17.233], [8.221, 9.139, 19.241], [10.476, 1.339, 15.073], [4.388, 7.794, 23.326], [6.909, 4.509, 13.001], [5.922, 2.678, 19.21], [2.634, 10.562, 21.579], [9.686, 3.822, 15.955], [4.397, 6.19, 19.772], [4.385, 6.426, 21.854], [9.532, 0.241, 19.088], [2.361, 3.714, 16.423], [9.849, 5.426, 18.514], [5.628, 4.978, 14.916], [5.495, 0.86, 16.949], [10.174, 9.244, 14.551], [7.583, 1.699, 15.063], [7.995, 5.112, 15.047], [8.756, 3.991, 11.98], [6.86, 4.856, 14.403], [9.038, 7.979, 12.588], [1.29, 3.772, 19.449], [4.298, 6.536, 15.975], [6.084, 10.232, 17.512], [3.648, 8.729, 16.06], [7.701, 8.409, 15.033], [5.972, 2.069, 17.326], [9.219, 4.444, 14.867], [2.932, 7.325, 17.835], [4.417, 1.083, 12.241], [3.634, 7.518, 16.66], [5.242, 5.577, 16.121]]}, "run_times": ["melt and quench of 2 cells with the learned potential PET-MAD, 64 runs (165 atoms): 3,891 to 7,274 s each on 4 vCPUs (AMD EPYC).", "r²SCAN relaxation, 127 runs (165 atoms): 132 to 909 s each on 16 vCPUs (AMD EPYC, Intel Xeon).", "HSE06 single point, 4 runs (165 atoms): 714 to 772 s each on 16 vCPUs (Intel Xeon)."]}